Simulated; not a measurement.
{"film": "amorphous Ga–Zn oxide (Ga:Zn = 1:5)", "defect": "one added H", "method": "Plane-wave PAW DFT in VASP 6.6.1, with the potentials In_d, Ga_d_GW, Zn, O and H, at 450 eV, in a periodic amorphous cell of about 72 metal atoms, made self-consistent at the one k-point (¼, ¼, ¼). Each run begins with a rough one in PBEsol, which in a charged cell gives a BRMIX warning, as it starts from neutral atoms. Every run is a single point at a structure that r²SCAN relaxed in our DFT code, in a cell that a learned potential had quenched. A defect's structure is a minimum from a search about one site. It needn't be the lowest there, nor its charge the stable one. The cell has one defect for about 100 O, and a uniform background cancels any charge. Its O are matched to the perfect film's by the least movement, which also names any vacant site, and a distance from the defect is from the nearest of that site and its H. r²SCAN and LAK are meta-GGAs, and HSE06 is a screened hybrid. A quadrupole coupling, as NMR sees it, is C_Q = eQV_zz/h, where V_zz is the largest principal value in size of the electric field gradient at the nucleus, with the atoms at rest and no spin. η is that tensor's asymmetry, from 0 to 1, and near 1 the sign of C_Q means little. Q is 2.85783 for ²H, −25.58 for ¹⁷O, 772 for ¹¹⁵In, 107 for ⁷¹Ga and 122 for ⁶⁷Zn, in mb (Pyykkö, Mol. Phys. 116, 1328, 2018), the last good to 8%. The cores are frozen, so their polarisation is left out. The atoms described are any H, any hydroxyl's O, the nearest metal to any H on metal and, where electrons are trapped, the nearby metal or pair of metals whose spheres gain most s electrons in r²SCAN. Beside an H, those must also match the metals that hold the electrons in our DFT code. If that leaves no O or no metal, the most changed one is added, which is that within 4 Å whose 1s level the defect moves most, up or down. In, Ga and Zn count as bonded to O within 2.65, 2.35 and 2.5 Å, and to H within 2.45, 2.2 and 2.25, and H to O within 1.3.", "film's_making": "The film is modelled by 7 cubic, periodic and stoichiometric cells of 150 atoms, with no surface and no hydrogen of their own. A learned potential cooled each from a melt, at 30 K/ps from 1,900 to 700 K, at no pressure. Most compositions were cooled more slowly, but those like this one then tend to crystallise. 1 more of this film's cells was dropped for beginning to crystallise. r²SCAN relaxed the cells to zero pressure, though a cube keeps a shear stress of about 1 GPa, and aged them: it put a vacancy (neutral, and +2) or a proton at each O, or a hydride beside each metal atom, relaxed, undid that and relaxed again, and kept any form that was over 0.04 eV lower with no O–O or metal–metal bond. A wider search can still find lower ones. A sputtered or ALD film isn't made so, and its structure may differ.", "known_errors": "Against PySCF's r²SCAN with all electrons in 11 small molecules, the gradients at In, Ga and Zn were on average 10 to 12% too small with the usual potentials, and 2 to 4% with semicore ones, which free the next s and p shells. With either they were about 4% too small at O, and 3% too large at H. In four cells of amorphous InGaZnO₄, semicore potentials raised In's by 10%, Ga's by 9% and Zn's by 4%. No value here is corrected for that. In five defects' cells with the usual potentials, a cutoff of 600 eV or four k-points moved an element's in r²SCAN by under 1% on average. No larger cell was tried, and no second code has repeated a film.", "lab_check": "Against seven measured couplings of Zn, Ga and O in crystalline oxides and hydroxides, r²SCAN's median miss was 20%, which misses our bar of 15%, LAK's 20% and HSE06's 18%. r²SCAN's were 20 to 26% too small at three Ga, 43% at the one Zn, and up to 17% too large at three O. With semicore potentials, which we tried afterwards, its median miss was 18%. We found none at In or H, or in a film.", "series": "Quadrupole couplings: added H atoms in amorphous Ga–Zn oxide (Ga:Zn = 1:5)", "cell": {"name": "cell 2, site 83", "atoms_with_no_defect": "Ga12 Zn60 O78", "side_Å": 12.43, "film's_density_g/cm³": 5.27}, "charge": "−1", "hydrogen_is": "H on metal", "atoms_within_4_Å_of_the_defect_or_described_below,_by_their_numbers_in_this_cell,_xyz_in_Å": "H 150: 0.00 0.00 0.00; Zn 37: -1.07 1.25 0.08; Zn 43: 1.54 -0.79 -0.50; O 149: 2.13 1.07 -0.78; Zn 48: -1.28 -2.19 -0.57; O 100: -1.49 -1.72 1.27; O 73: -1.14 -1.01 -2.15; O 88: -1.55 1.25 1.98; O 77: 0.73 -2.70 -0.66; Ga 4: 1.55 2.47 0.17; O 128: 1.49 1.80 1.96; O 76: -0.20 3.06 -0.18; O 91: -2.20 1.76 -1.52; Zn 28: -2.83 -0.37 1.49; Ga 11: 0.04 1.29 3.01; Ga 3: -2.67 0.01 -1.98; O 83: -3.47 -0.45 -0.40; O 108: 2.17 -1.98 1.96; Zn 19: -0.65 2.85 -2.13; O 133: 3.32 -1.22 -1.41; Zn 16: 1.39 -3.52 0.98", "about_this_form": ["This form came from a search for H on metal, which usually isn't the lowest at this charge: in r²SCAN a hydroxyl beside a metal–metal bond is often lower."], "nuclei": [{"nucleus": "²H of atom 150", "is": "an H on metal", "neighbours_(and_how_many_O_each_metal_has)": "Zn at 1.65 Å (3 O), Zn at 1.80 Å (3 O); nearest O at 2.51 and 2.60 Å", "C_Q_MHz": {"r²SCAN": 0.074, "LAK": 0.076, "HSE06": 0.078}, "η": {"r²SCAN": 0.1, "LAK": 0.12, "HSE06": 0.09}}, {"nucleus": "¹⁷O of atom 108", "is": "the most changed O within 4 Å", "neighbours_(and_how_many_O_each_metal_has)": "Zn at 1.81 Å (3 O), Zn at 1.98 Å (4 O), Zn at 2.01 Å (4 O)", "from_the_defect_Å": 3.54, "in_the_perfect_film": "Zn at 1.82 Å (3 O), Zn at 2.05 Å (4 O), Zn at 2.12 Å (4 O), Zn at 2.18 Å (4 O)", "moved_from_there_Å": 0.29, "in_the_perfect_film_in_r²SCAN": {"C_Q_MHz": 3.5, "η": 0.29}, "C_Q_MHz": {"r²SCAN": 3.22, "LAK": 2.96, "HSE06": 3.34}, "η": {"r²SCAN": 0.93, "LAK": 0.97, "HSE06": 0.92}}, {"nucleus": "⁶⁷Zn of atom 37", "is": "the nearest metal to an H on metal", "neighbours": "O at 1.96, 2.03 and 2.03 Å; H at 1.65 Å; nearest metal Zn at 2.77 Å", "from_the_defect_Å": 1.65, "in_the_perfect_film": "O at 1.85, 1.89 and 1.98 Å; nearest metal Zn at 2.81 Å", "moved_from_there_Å": 0.98, "in_the_perfect_film_in_r²SCAN": {"C_Q_MHz": 49.5, "η": 0.72}, "C_Q_MHz": {"r²SCAN": 18.6, "LAK": 19.1, "HSE06": 19.3}, "η": {"r²SCAN": 0.34, "LAK": 0.35, "HSE06": 0.34}}], "other_atoms_within_4_Å": {"columns": "the atom (and its neighbours), its distance from the defect in Å, C_Q in MHz in the perfect film in r²SCAN, the same here in r²SCAN, LAK and HSE06, and η here in r²SCAN", "rows": ["Zn 43 (3 O and 1 H, was 4 O) 1.80 -19.5 41.9 43.2 42.7 0.17", "O 149 (GaZn2) 2.51 4.92 4.54 4.14 4.71 0.71", "Zn 48 (4 O) 2.60 20.1 23.7 24.0 24.2 0.56", "O 100 (Zn3) 2.60 3.07 4.27 3.97 4.44 0.12", "O 73 (GaZn2) 2.64 4.10 4.62 4.31 4.80 0.56", "O 88 (GaZn3) 2.81 -3.87 -3.32 -3.20 -3.46 0.61", "O 77 (GaZn3) 2.88 -2.34 -2.46 -2.33 -2.59 0.72", "Ga 4 (4 O) 2.92 -17.0 -17.2 -17.2 -17.8 0.87", "O 128 (Ga2Zn) 3.05 5.32 5.40 5.13 5.54 0.87", "O 76 (GaZn3) 3.07 -2.88 -3.04 -2.93 -3.13 0.50", "O 91 (GaZn3) 3.20 2.19 2.59 2.31 2.74 0.60", "Zn 28 (4 O) 3.22 -23.4 -19.2 -19.4 -19.9 0.83", "Ga 11 (4 O) 3.27 -22.6 -20.5 -20.5 -21.4 0.71", "Ga 3 (4 O) 3.32 -13.5 -12.8 -12.8 -13.4 0.56", "O 83 (GaZn2) 3.53 4.93 4.88 4.58 5.00 0.73", "Zn 19 (4 O) 3.62 -25.7 -23.9 -24.0 -25.0 0.90", "O 133 (Zn4) 3.81 2.11 2.74 2.61 2.79 0.63", "Zn 16 (4 O) 3.91 22.2 16.3 16.8 16.6 0.42"]}, "run_times": ["r²SCAN ground state, with core levels and field gradients, in VASP, 2 runs (150 to 151 atoms): 541 to 640 s each on 16 vCPUs (AMD EPYC).", "LAK ground state, with core levels and field gradients, in VASP (151 atoms): 530 s on 16 vCPUs (AMD EPYC).", "HSE06 ground state, with core levels and field gradients, in VASP (151 atoms): 2,614 s on 16 vCPUs (AMD EPYC)."]}